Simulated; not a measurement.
{"material": "amorphous SiO₂/largely crystalline HfO₂ with an oxide layer of 50% Sc and 50% Tc", "family": "dipole layers between amorphous silica and largely crystalline hafnia", "design": {"dopant": "Sc", "codopant": "Tc", "share": 50}, "added_cations_1e14_per_cm2": {"Sc": 3.63, "Tc": 3.63}, "method": "Learned potentials made this structure. NEP89 quenched the two films, and PET-MAD relaxed them, and then, with every mass set to 25 u, melted the middle of the stack at 5000 K, held it at 3200 K for 4.5 ps, cooled it to 1400 K in 9 ps and then to 100 K, and relaxed it. r²SCAN at 500 eV (PAW, Γ point, dipole correction) then relaxed it for up to 12 steps, towards 0.12 eV/Å. Atoms tagged 0 stayed where the potentials put them, and those tagged 2 moved as one body. The undoped stacks' and crystalline oxides' values were calculated beforehand in the DFT code, with the same PAW files. A threshold shift is the vacuum step of a blank, which is the same stack with a layer of HfO₂, less this stack's. In trials with Tc alone, no chain of bonds joined the silica to the hafnia in 8 of 11 cells. The shift of such a cell is that of two separate faces with the oxide between them, and not of a bonded gate stack.", "check_against_measurements": "This method missed its check: for six elements, differences between mean shifts were 0.32 V off, where 0.25 was allowed and predicting no change gives 0.44. That supports a large change's direction, and not its size. The other quantities are unchecked. Measured with Sc alone, in other stacks: −0.05 V for a whole film of its oxide, with fixed charge taken out (Adachi et al., ECS Transactions 11(4), 157, 2007). No measured shift was compared for Tc.", "limits": "There is no silicon channel, gate metal or fixed charge, and the layer was put at the interface by hand. The potentials have no explicit long-range electrostatics. PET-MAD's energies favour large dipoles more than r²SCAN's do, so it probably exaggerates differences between layers. The slab's free faces can set its gap. The melt's height is fixed by an assumed volume for each oxide, which the added thickness mostly repeats.", "note": "This is one small glass. Its step scatters from glass to glass by 0.6 to 1.2 V, depending on the layer, so only the mean of many is a prediction. A state's shares are as the DFT code divides it among the atoms, and another division would give other shares.", "zero_of_the_shifts": "The blank only adds HfO₂ to HfO₂, which should shift nothing, yet its vacuum step lies 0.26 ± 0.05 V from that of the stack with no layer, for an unknown cause. So the zero of these shifts is unsure by about that much, and those from the blank were mostly more negative than the measured ones. This layer's mean shift is negative from the blank and positive from the stack with no layer, so the calculation doesn't show which way it moves a threshold.", "threshold_shift_of_all_cells_V": {"mean": -0.241, "standard_error": 0.084, "cells": 105, "mean_from_the_stack_with_no_layer": 0.039}, "r2SCAN": {"vacuum_step_hafnia_less_silica_eV": -0.849, "slab_gap_eV": 1.355, "highest_filled_state_shares": {"O": 0.95, "Si": 0.0, "Hf": 0.05, "Sc": 0.0, "Tc": 0.0}, "lowest_empty_state_shares": {"O": 0.48, "Si": 0.0, "Hf": 0.01, "Sc": 0.02, "Tc": 0.48}, "threshold_shift_V": -0.38, "largest_force_left_eV_per_angstrom": 0.117, "dopants": {"Sc": {"effective_coordination_number": 5.61, "oxygen_bond_angstrom": 2.113, "share_of_its_oxygens_on_Si": 0.0, "share_of_its_oxygens_on_Hf": 0.78}, "Tc": {"effective_coordination_number": 3.9, "oxygen_bond_angstrom": 1.715, "share_of_its_oxygens_on_Si": 0.0, "share_of_its_oxygens_on_Hf": 0.38}}, "Si_O_Si_bridges": 47, "oxygens_on_one_Si": 2, "O_O_bonds": 0}, "structure_from_the_learned_potentials": {"cell_angstrom": [10.5, 10.5, 31.0], "elements": "O Si O O Si Si O O O O O Si O Si O Si O O Si O O O O Si Si O Si O Si O Si O O O Si Si O O Si O O O Si O Si O Si Si Si O O O Si Si O O O Si O O O O O O O Si O O O O O O O O O Hf Hf O O O O O O O O Hf O O O O O O O Hf O O O O O O Hf Hf O O O O Hf O Hf Hf O O O Hf Hf O O O O Hf O O O Hf O Hf O O O Hf Hf Hf O Hf O Hf O Hf Hf Hf Hf O O Hf Sc Sc O O O O O O O O Sc O O O O Tc O O O O O O O Tc Tc O Sc Tc", "tags": "1000001100100110001011011011110010101011100100010011000011100010000010102122111222221221122212122111122111111221111212211121222222222211112211111111111111111111111111111111", "positions_angstrom": [[8.443, 9.371, 9.854], [5.124, 1.172, 6.449], [5.323, 3.706, 8.787], [8.865, 1.651, 6.152], [7.66, 2.62, 6.671], [10.136, 1.412, 7.122], [8.027, 1.134, 12.5], [3.892, 0.584, 10.542], [8.237, 4.099, 6.418], [4.528, 6.225, 8.793], [9.846, 7.803, 13.104], [8.641, 9.618, 8.279], [7.549, 8.554, 5.427], [3.846, 1.256, 12.039], [3.477, 2.818, 11.966], [0.167, 6.698, 8.813], [8.772, 8.165, 7.577], [3.753, 8.69, 9.254], [2.95, 10.047, 9.688], [9.89, 0.076, 8.0], [9.847, 3.982, 10.383], [5.31, 1.162, 12.734], [0.75, 8.021, 8.017], [9.438, 6.929, 11.813], [1.564, 9.962, 12.414], [2.434, 0.303, 8.313], [7.299, 8.615, 10.728], [7.931, 7.405, 11.555], [2.402, 3.612, 11.084], [3.26, 4.561, 10.157], [5.025, 7.752, 8.837], [9.002, 6.321, 5.608], [6.38, 1.75, 10.469], [10.246, 2.674, 8.15], [9.585, 1.324, 12.106], [6.013, 2.256, 8.984], [0.077, 0.158, 12.614], [3.163, 4.462, 7.389], [10.454, 2.632, 9.734], [1.372, 4.475, 11.997], [6.546, 9.743, 11.576], [3.552, 1.296, 6.069], [1.809, 5.321, 7.087], [2.692, 0.538, 12.882], [9.44, 5.14, 6.637], [1.423, 5.681, 8.64], [2.34, 0.419, 6.703], [10.272, 4.174, 11.944], [8.935, 7.883, 5.968], [7.305, 10.165, 7.554], [1.793, 9.657, 10.8], [10.004, 2.781, 12.737], [4.047, 4.688, 8.781], [1.264, 8.144, 6.468], [5.156, 1.198, 8.087], [0.493, 4.634, 6.367], [6.22, 7.868, 9.848], [6.597, 0.838, 11.803], [9.711, 1.403, 10.482], [9.471, 5.82, 8.114], [0.996, 1.225, 6.297], [10.416, 8.448, 5.564], [9.437, 5.428, 12.455], [2.024, 6.709, 6.221], [6.22, 2.295, 5.959], [6.49, 9.203, 6.506], [7.465, 2.416, 8.275], [5.609, 8.139, 7.361], [10.287, 6.997, 10.393], [2.268, 9.375, 6.18], [1.528, 2.574, 10.169], [5.518, 10.246, 5.771], [4.466, 5.095, 25.523], [3.03, 4.994, 21.606], [6.95, 10.344, 23.755], [8.425, 3.344, 25.142], [6.755, 8.649, 20.327], [8.035, 6.974, 19.813], [5.506, 3.253, 19.72], [1.7, 3.341, 23.756], [4.468, 8.593, 25.52], [6.947, 3.345, 23.76], [9.673, 3.353, 23.555], [4.468, 1.594, 25.52], [8.318, 5.068, 21.431], [5.835, 5.095, 24.05], [4.426, 10.346, 23.563], [0.317, 5.256, 18.311], [5.556, 8.639, 21.942], [1.7, 6.841, 23.759], [2.026, 1.589, 25.57], [9.72, 1.596, 25.508], [6.656, 1.029, 18.022], [0.587, 5.092, 24.042], [0.27, 10.342, 20.061], [7.28, 8.596, 25.571], [2.025, 5.089, 25.572], [5.304, 2.847, 16.492], [3.947, 7.906, 17.751], [1.37, 9.019, 17.971], [4.102, 10.371, 21.428], [0.59, 8.59, 24.039], [4.422, 6.846, 23.564], [8.246, 2.703, 16.566], [5.589, 1.644, 21.875], [0.287, 1.63, 21.927], [9.394, 6.916, 21.471], [3.047, 1.696, 21.589], [6.832, 5.157, 20.031], [0.59, 1.59, 24.039], [7.281, 1.593, 25.57], [0.464, 9.968, 15.585], [1.307, 6.152, 14.963], [6.839, 1.466, 20.252], [4.195, 3.368, 21.427], [2.026, 8.592, 25.57], [5.54, 6.908, 19.964], [6.949, 6.844, 23.76], [1.703, 10.342, 23.753], [9.409, 3.267, 21.44], [2.862, 3.493, 19.517], [2.363, 3.611, 14.46], [9.719, 5.097, 25.516], [0.364, 7.982, 14.716], [9.72, 8.593, 25.511], [8.426, 6.842, 25.143], [4.42, 3.35, 23.565], [9.673, 6.845, 23.554], [7.278, 5.094, 25.573], [3.171, 3.34, 25.149], [8.427, 10.343, 25.14], [5.838, 1.594, 24.048], [9.676, 10.345, 23.554], [3.173, 10.34, 25.146], [8.259, 1.588, 21.726], [9.444, 6.711, 18.153], [0.217, 3.233, 19.871], [1.575, 5.077, 20.115], [3.172, 6.84, 25.149], [5.838, 8.595, 24.048], [1.599, 8.694, 20.244], [5.662, 4.958, 21.762], [8.099, 3.112, 19.7], [9.41, 10.331, 21.477], [1.51, 1.496, 20.25], [9.515, 3.631, 18.173], [2.529, 6.824, 19.893], [6.7, 8.242, 18.016], [5.427, 5.357, 18.062], [0.731, 1.321, 17.808], [0.327, 5.176, 21.752], [0.326, 8.559, 21.935], [8.01, 10.298, 19.952], [2.967, 0.319, 16.551], [4.074, 6.846, 21.45], [5.509, 10.322, 19.999], [3.03, 8.632, 21.672], [8.208, 5.139, 18.11], [6.748, 0.746, 15.259], [5.422, 7.137, 17.569], [2.838, 4.65, 16.912], [8.25, 8.576, 21.772], [2.753, 10.383, 19.845], [1.736, 8.75, 13.448], [0.248, 3.719, 16.146], [9.805, 7.521, 16.388], [5.628, 6.956, 15.913], [1.391, 10.441, 17.001], [1.657, 4.55, 15.64], [10.488, 7.332, 19.786], [4.309, 3.711, 18.125], [6.75, 1.839, 16.52]]}, "structure_after_r2SCAN": {"cell_angstrom": [10.5, 10.5, 31.0], "elements": "O Si O O Si Si O O O O O Si O Si O Si O O Si O O O O Si Si O Si O Si O Si O O O Si Si O O Si O O O Si O Si O Si Si Si O O O Si Si O O O Si O O O O O O O Si O O O O O O O O O Hf Hf O O O O O O O O Hf O O O O O O O Hf O O O O O O Hf Hf O O O O Hf O Hf Hf O O O Hf Hf O O O O Hf O O O Hf O Hf O O O Hf Hf Hf O Hf O Hf O Hf Hf Hf Hf O O Hf Sc Sc O O O O O O O O Sc O O O O Tc O O O O O O O Tc Tc O Sc Tc", "tags": "1000001100100110001011011011110010101011100100010011000011100010000010102122111222221221122212122111122111111221111212211121222222222211112211111111111111111111111111111111", "positions_angstrom": [[8.431, 9.379, 9.852], [5.124, 1.172, 6.449], [5.323, 3.706, 8.787], [8.865, 1.651, 6.152], [7.66, 2.62, 6.671], [10.136, 1.412, 7.122], [8.032, 1.087, 12.438], [3.924, 0.567, 10.534], [8.237, 4.099, 6.418], [4.528, 6.225, 8.793], [10.052, 7.73, 13.097], [8.641, 9.618, 8.279], [7.549, 8.554, 5.427], [3.871, 1.291, 12.004], [3.576, 2.862, 11.885], [0.167, 6.698, 8.813], [8.772, 8.165, 7.577], [3.753, 8.69, 9.254], [2.97, 10.06, 9.667], [9.89, 0.076, 8.0], [9.879, 3.964, 10.385], [5.314, 1.147, 12.732], [0.75, 8.021, 8.017], [9.485, 6.924, 11.829], [1.589, 10.034, 12.324], [2.434, 0.303, 8.313], [7.301, 8.607, 10.731], [7.994, 7.483, 11.629], [2.423, 3.625, 11.077], [3.231, 4.608, 10.141], [5.025, 7.752, 8.837], [9.002, 6.321, 5.608], [6.371, 1.753, 10.467], [10.246, 2.674, 8.15], [9.591, 1.296, 12.09], [6.013, 2.256, 8.984], [0.07, 0.115, 12.617], [3.163, 4.462, 7.389], [10.489, 2.62, 9.731], [1.379, 4.427, 12.033], [6.497, 9.727, 11.543], [3.552, 1.296, 6.069], [1.809, 5.321, 7.087], [2.624, 0.69, 12.808], [9.44, 5.14, 6.637], [1.423, 5.681, 8.64], [2.34, 0.419, 6.703], [10.271, 4.148, 11.953], [8.935, 7.883, 5.968], [7.305, 10.165, 7.554], [1.761, 9.734, 10.72], [9.981, 2.753, 12.734], [4.047, 4.688, 8.781], [1.264, 8.144, 6.468], [5.156, 1.198, 8.087], [0.493, 4.634, 6.367], [6.24, 7.824, 9.848], [6.586, 0.816, 11.784], [9.763, 1.382, 10.474], [9.471, 5.82, 8.114], [0.996, 1.225, 6.297], [10.416, 8.448, 5.564], [9.425, 5.408, 12.432], [2.024, 6.709, 6.221], [6.22, 2.295, 5.959], [6.49, 9.203, 6.506], [7.465, 2.416, 8.275], [5.609, 8.139, 7.361], [10.291, 6.991, 10.385], [2.268, 9.375, 6.18], [1.565, 2.576, 10.158], [5.518, 10.246, 5.771], [5.288, 5.303, 25.316], [3.815, 5.205, 21.422], [7.773, 10.552, 23.549], [9.248, 3.552, 24.936], [7.594, 8.889, 20.111], [8.907, 7.25, 19.586], [6.347, 3.462, 19.528], [2.523, 3.549, 23.55], [5.29, 8.801, 25.313], [7.77, 3.553, 23.553], [10.495, 3.56, 23.348], [5.291, 1.802, 25.313], [9.133, 5.282, 21.187], [6.658, 5.303, 23.843], [5.248, 10.554, 23.356], [1.173, 5.443, 17.838], [6.375, 8.825, 21.711], [2.523, 7.049, 23.552], [2.848, 1.797, 25.363], [10.543, 1.804, 25.302], [7.552, 1.188, 17.859], [1.409, 5.299, 23.835], [1.093, 10.497, 19.824], [8.102, 8.803, 25.364], [2.848, 5.296, 25.365], [6.045, 2.926, 16.349], [4.694, 7.938, 17.44], [2.144, 8.966, 17.805], [4.926, 10.571, 21.228], [1.412, 8.798, 23.833], [5.244, 7.054, 23.358], [8.962, 2.972, 16.36], [6.397, 1.871, 21.686], [1.12, 1.832, 21.675], [10.201, 7.104, 21.3], [3.863, 1.894, 21.329], [7.639, 5.35, 19.81], [1.413, 1.798, 23.832], [8.103, 1.801, 25.363], [1.14, 10.032, 15.517], [1.699, 6.309, 15.06], [7.676, 1.698, 20.093], [4.998, 3.579, 21.228], [2.848, 8.8, 25.364], [6.395, 7.11, 19.702], [7.772, 7.052, 23.554], [2.525, 10.549, 23.547], [10.261, 3.477, 21.227], [3.701, 3.748, 19.331], [3.025, 4.082, 14.316], [10.541, 5.304, 25.309], [0.697, 8.042, 14.605], [10.543, 8.8, 25.304], [9.249, 7.05, 24.937], [5.243, 3.557, 23.358], [10.496, 7.053, 23.348], [8.101, 5.302, 25.366], [3.994, 3.548, 24.942], [9.249, 10.55, 24.934], [6.66, 1.801, 23.842], [10.499, 10.552, 23.348], [3.995, 10.548, 24.939], [9.088, 1.809, 21.557], [10.272, 6.889, 18.011], [1.052, 3.483, 19.615], [2.391, 5.343, 19.946], [3.995, 7.048, 24.942], [6.661, 8.802, 23.841], [2.449, 8.847, 20.075], [6.46, 5.194, 21.541], [8.945, 3.291, 19.498], [10.249, 10.542, 21.271], [2.342, 1.668, 19.984], [10.324, 3.826, 17.95], [3.463, 7.03, 19.696], [7.367, 8.602, 17.871], [6.289, 5.524, 17.866], [1.962, 1.356, 17.598], [1.139, 5.319, 21.596], [1.136, 8.754, 21.712], [8.848, 10.532, 19.767], [3.82, -0.082, 16.134], [4.931, 7.046, 21.251], [6.341, 10.565, 19.814], [3.849, 8.828, 21.507], [9.038, 5.339, 17.97], [7.575, 0.874, 15.132], [6.253, 7.339, 17.398], [3.611, 4.853, 16.766], [9.077, 8.79, 21.567], [3.59, 10.519, 19.635], [1.952, 8.785, 13.251], [1.087, 3.583, 16.053], [10.218, 7.85, 16.319], [6.619, 7.116, 15.777], [2.28, 10.363, 16.794], [2.294, 4.741, 15.653], [11.454, 7.22, 19.682], [5.125, 3.925, 17.958], [7.538, 1.997, 16.366]]}, "run_times": ["melt and quench of 2 cells with the learned potential PET-MAD, 64 runs (172 atoms): 2,296 to 7,483 s each on 4 vCPUs (AMD EPYC, Intel Xeon).", "r²SCAN relaxation, 128 runs (172 atoms): 174 to 1,281 s each on 16 vCPUs (AMD EPYC, Intel Xeon).", "HSE06 single point, 4 runs (172 atoms): 741 to 2,002 s each on 16 vCPUs (AMD EPYC, Intel Xeon)."]}